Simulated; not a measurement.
{"formula": "Ba5InBr5", "space_group": "C2/m", "property": "plasma frequency and Fermi velocity", "method": {"name": "r²SCAN+rVV10", "program": "The DFT code and BoltzTraP2 26.3.1", "known_error": "In our tests on 28 metals, its plasma frequencies missed the measured ones by 13% in the median and were mostly too high, most of all in the magnets Fe and FeSn, at 1.7 and 2.6 times the measured."}, "notes": ["BoltzTraP2 interpolated the bands from 349 irreducible k-points. The sums over the Fermi surface are at 300 K, without spin–orbit coupling. The plasma frequency is Drude's, unscreened. All electrons are taken to have one mean free path λ, which isn't calculated. Correlations that make electrons heavier are left out."], "caution": "Some of these results are doubtful; see the notes after them.", "structure": {"cell": {"a": 15.047, "b": 6.701, "c": 9.695, "beta": 108.71}, "sites": [["Ba", "2a", 0, 0, 0], ["Ba", "4i", 0.3401, 0, 0.6714], ["Ba", "4i", 0.3372, 0, 0.166], ["In", "2b", 0, 0.5, 0], ["Br", "2d", 0, 0.5, 0.5], ["Br", "4i", 0.1717, 0, 0.8318], ["Br", "4i", 0.1753, 0, 0.3419]], "relaxed_in": "r²SCAN+rVV10", "starting_structure": "a calculated one from the Alexandria database"}, "values": {"plasma_frequency_eV": 0.88, "rms_fermi_velocity_1e5_m_per_s": 2.51, "resistivity_times_mean_free_path_1e-16_ohm_m2": 166, "lowest_plasma_frequency_eV": 0.83, "highest_plasma_frequency_eV": 0.94, "resistivity_times_mean_free_path_along_best_axis_1e-16_ohm_m2": 158, "resistivity_times_mean_free_path_along_worst_axis_1e-16_ohm_m2": 181}, "ground_state": {"method": "r²SCAN+rVV10", "program": "dft", "energy_above_hull_meV_per_atom": 74, "magnetic_order": "none"}, "notes_on_the_results": {"notes": ["The plasma frequency is 0.94 eV along b, 0.87 at 22° from the normal to the ab plane and 0.83 at 5° from [10−1], with a root mean square of 0.88. On their own k-mesh, these sums have 0.20 states per eV and atom at the Fermi level.", "The resistivity times λ is 158 × 10⁻¹⁶ Ω m² along b, 159 at 22° from [101] and 181 at 3° from [10−1], with a harmonic mean of 166.", "In this method it has few carriers, whose number rests on a slight overlap of the bands, so these figures are only rough."]}, "run_times": {"this_property": ["r²SCAN+rVV10 single point with band energies, 5 runs (11 atoms, 108 k-points): from 16 s (bands at 57 k-points) to 38 s (bands at 320 k-points) on 16 vCPUs (Intel Xeon), summing to 2.1 min.", "BoltzTraP2, band interpolation and Boltzmann transport, 3 runs (11 atoms): from 3 s (5 bands, 57 irreducible k-points) to 3 s (6 bands, 349 irreducible k-points) on 4 vCPUs (AMD EPYC), summing to 9 s.", "Together these used 35 vCPU-minutes."]}}